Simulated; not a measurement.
{"formula": "Ga5AlSn", "space_group": "P4/mmm", "property": "relaxed structure and formation energy", "method": {"name": "r²SCAN", "program": "dft", "known_error": "On alloys and other crystals with few anions or none in our tests, it missed measured formation enthalpies by 0.05 eV per atom and volumes by 1.5% on average. Its competing phases and elements may have used any of our builds. Put on one zero, their energies agreed within 0.13 meV per atom in nine of ten, but about one magnetic run in fifty ended in another state."}, "notes": ["A learned potential took the relaxation's first steps, and DFT finished it. No distortion of lower symmetry was looked for, except any that an order of spins or orbitals brings, so the crystal may be unstable against one.", "The values with spin–orbit coupling rest on a further run, with no atom moved. All the others leave it out.", "The hull is built from a list of measured and predicted phases of these elements, in the same method. Most of those were relaxed by a learned potential and then loosely by DFT, which in a few left the potential's cell as it was.", "The states at the Fermi level are averaged over about 0.1 eV.", "A label such as Ga1 counts that element's sites, in the structure's order.", "The formation energy is relative to α-Ga, fcc Al and grey Sn.", "Our list of phases has no other structure of this formula, so none was compared.", "r²SCAN puts grey tin, the reference for Sn, about 0.1 eV per atom too far below white tin, the metal (against the real difference in Mehl et al., arXiv:2010.07168). So a metal's formation energy can be about 0.1 eV too high for each Sn atom, as our fit to measured intermetallics also finds, with a wide scatter. That changes its energy above the hull only where elemental Sn is a competing phase."], "values": {"formation_energy_eV_per_atom": 0.136, "energy_above_hull_meV_per_atom": 136, "cohesive_energy_eV_per_atom": 2.87, "band_gap_eV": 0.0, "states_at_fermi_level_per_eV_per_atom": 0.38, "unenhanced_sommerfeld_coefficient_mJ_per_K2_per_mol_of_atoms": 0.89, "density_g_per_cm3": 5.92, "volume_Å3_per_atom": 19.82, "magnetic_order": "none", "formation_energy_with_spin_orbit_eV_per_atom": 0.137, "band_gap_with_spin_orbit_eV": 0.0, "states_at_fermi_level_with_spin_orbit_per_eV_per_atom": 0.38, "dimensions_of_bonding": 3, "is_polar": false, "nearest_neighbours_Å": {"Ga–Al": 2.85, "Ga–Ga": 2.85, "Ga–Sn": 2.95}, "neighbours": {"Ga1": "8 Ga at 2.85 Å and 4 Al at 2.92 Å [cuboctahedron]", "Ga2": "6 Ga (2 at 2.85 and 4 at 2.92 Å), 2 Al at 2.85 Å and 2 Sn at 2.95 Å", "Al": "12 Ga (8 at 2.85 and 4 at 2.92 Å) [cuboctahedron]", "Sn": "8 Ga at 2.95 Å"}, "lowest_mixture_of_other_formulas": [{"formula": "Ga", "share_of_atoms": 0.714}, {"formula": "Al", "share_of_atoms": 0.143}, {"formula": "Sn", "share_of_atoms": 0.143}], "energy_above_that_mixture_meV_per_atom": 136}, "structure": {"cell": {"a": 4.135, "c": 8.115}, "sites": [["Ga", "1a", 0, 0, 0], ["Ga", "4i", 0, 0.5, 0.2415], ["Al", "1c", 0.5, 0.5, 0], ["Sn", "1b", 0, 0, 0.5]], "relaxed_in": "r²SCAN", "before_relaxation": {"source": "a calculated one from the Alexandria database", "space_group": "P4/mmm", "cell": {"a": 4.054, "c": 8.752}, "sites": [["Ga", "1a", 0, 0, 0], ["Ga", "4i", 0, 0.5, 0.2437], ["Al", "1c", 0.5, 0.5, 0], ["Sn", "1b", 0, 0, 0.5]]}}, "notes_on_the_results": {"notes": ["No moments survive from a start with parallel spins."]}, "run_times": {"relaxation_and_ground_state": ["The learned potential PET-MAD, first guess at the structure, which DFT may not use (7 atoms): 14 s on 4 vCPUs (AMD EPYC).", "r²SCAN single point, 3 runs (7 atoms): from 9 s (216 k-points, light settings) to 18 s (216 k-points, spin-polarised, light settings) on 4 vCPUs (Intel Xeon), summing to 44 s.", "r²SCAN relaxation, 2 runs (7 atoms, 294 k-points): 20 s (4 steps) and 21 s (5 steps) on 4 vCPUs (Intel Xeon).", "r²SCAN relaxation (7 atoms, 576 k-points, 8 steps): 23 s on 16 vCPUs (Intel Xeon).", "r²SCAN single point with band energies (7 atoms, 300 k-points, bands at 160 k-points): 23 s on 4 vCPUs (Intel Xeon).", "r²SCAN single point with density of states (7 atoms, 128 k-points, 1,024-point k-mesh for the density of states): 25 s on 4 vCPUs (Intel Xeon).", "r²SCAN+SOC single point with density of states (7 atoms, 128 k-points, 1,024-point k-mesh for the density of states): 21 s on 16 vCPUs (Intel Xeon).", "Together these used 22 vCPU-minutes."]}}